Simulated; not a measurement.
{"formula": "Rb4Ge(P2Se6)2", "space_group": "Pca2_1", "property": "a calculation that gave no result", "of": "relaxed structure and ground state", "method": {"name": "r²SCAN", "program": "ABINIT 10.8.3", "in_general": "The crystal is relaxed with density functional theory in ABINIT, a plane-wave PAW code, using r²SCAN, a meta-GGA functional, with spin. DFT starts from a learned potential's guess (PET-MAD or PET-OMat) where that lies near the starting structure, and from the starting structure too where the guess goes far. A few collinear magnetic orders are tried wherever a moment survives, and the relaxation keeps the starting symmetry unless such an order lowers it. All this is at 0 K, for perfectly ordered crystals, without zero-point energy, spin–orbit coupling, a Hubbard U or long-range dispersion forces. ABINIT's PAW files are the JTH set, which was made with PBE."}, "notes": ["Its times may leave out other runs that it had begun."], "structure": {"relaxed_in": null, "starting_structure": "a measured one from the Crystallography Open Database", "before_relaxation": {"space_group": "Pca2_1", "cell": {"a": 14.188, "b": 7.357, "c": 24.291}, "sites": [["Rb", "4a", 0.0294, 0.2111, 0], ["Rb", "4a", 0.1237, 0.3074, 0.3995], ["Rb", "4a", 0.1662, 0.6952, 0.1264], ["Rb", "4a", 0.1766, 0.6883, 0.7736], ["Ge", "4a", 0.08, 0.1574, 0.6939], ["P", "4a", 0.0488, 0.7488, 0.3057], ["P", "4a", 0.096, 0.1982, 0.841], ["P", "4a", 0.108, 0.3542, 0.5614], ["P", "4a", 0.2109, 0.1284, 0.5774], ["Se", "4a", 0.0144, 0.7388, 0.0187], ["Se", "4a", 0.0558, 0.9624, 0.2372], ["Se", "4a", 0.0603, 0.4869, 0.2678], ["Se", "4a", 0.0669, 0.4436, 0.649], ["Se", "4a", 0.0948, 0.941, 0.881], ["Se", "4a", 0.1139, 0.9334, 0.6271], ["Se", "4a", 0.1322, 0.4314, 0.8887], ["Se", "4a", 0.1488, 0.8162, 0.3677], ["Se", "4a", 0.1784, 0.2152, 0.1311], ["Se", "4a", 0.1843, 0.5721, 0.5247], ["Se", "4a", 0.1934, 0.1947, 0.7644], ["Se", "4a", 0.2451, 0.0124, 0.5003]]}}, "notes_on_the_results": {"notes": ["The electrons did not reach self-consistency."]}, "run_times": {"this_calculation": ["The learned potential PET-MAD, first guess at the structure, which DFT may not use (84 atoms): 20 s on 4 vCPUs (AMD EPYC).", "ABINIT, r²SCAN single point, 2 runs (84 atoms, 4 k-points, spin-polarised, light settings): 4.3 to 4.8 h each on 16 vCPUs (AMD EPYC).", "The learned potential PET-OMat, finite-difference Hessian to precondition DFT's relaxation, 2 runs (84 atoms): 25 to 31 s each on 4 vCPUs (AMD EPYC).", "ABINIT, r²SCAN relaxation, with its SCF unconverged (84 atoms, 4 k-points): 4.5 h on 16 vCPUs (AMD EPYC).", "ABINIT, check of an input that wasn't run, unfinished, 2 runs: 1 to 2 s each on 16 vCPUs.", "ABINIT, r²SCAN relaxation, 2 runs (84 atoms, 4 k-points): 1.7 h (4 steps) and 2.2 h (3 steps) on 32 vCPUs.", "ABINIT, r²SCAN single point, with its SCF unconverged (84 atoms, 8 k-points): 4.7 h on 16 vCPUs (Intel Xeon).", "ABINIT, r²SCAN single point, with its SCF unconverged (84 atoms, 8 k-points): 3.4 h on 32 vCPUs (AMD EPYC).", "Together these used 527 vCPU-hours."]}}